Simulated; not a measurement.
{"formula": "CuHPO3·2H2O", "space_group": "P2_12_12_1", "property": "band gap", "method": {"name": "HSE06, without phonons or spin–orbit coupling", "program": "dft", "known_error": "In our tests on nine magnetic oxides of copper, HSE06's gap was always wider than the measured one, by 1.4 eV on average."}, "notes": ["Excitations within a partly filled d shell can absorb light far below this gap.", "Coordinates of k are in the reciprocal axes of the conventional cell.", "The remaining notes are on the crystal's structure and ground state.", "r²SCAN binds monovalent Cu in oxides too weakly against divalent Cu and the metal, by about 0.1 eV for each Cu atom in our test against measurement. So it makes Cu₂O unstable against CuO and Cu, though the real one is stable.", "r²SCAN can choose the wrong magnetic order, or give one to a crystal that really has none."], "structure": {"cell": {"a": 6.651, "b": 7.34, "c": 8.958}, "sites": [["Cu", "4a", 0.2306, 0.031, 0.4041], ["H", "4a", 0.0167, 0.4422, 0.3422], ["H", "4a", 0.062, 0.6449, 0.3245], ["H", "4a", 0.139, 0.692, 0.6133], ["H", "4a", 0.1208, 0.3128, 0.5591], ["H", "4a", 0.1862, 0.6321, 0.9635], ["P", "4a", 0.0111, 0.3175, 0.8523], ["O", "4a", 0.0012, 0.9722, 0.5327], ["O", "4a", 0.023, 0.8863, 0.8079], ["O", "4a", 0.0471, 0.056, 0.1862], ["O", "4a", 0.193, 0.2888, 0.4635], ["O", "4a", 0.2165, 0.2233, 0.8578]], "relaxed_in": "r²SCAN", "starting_structure": "a measured one from the Crystallography Open Database"}, "values": {"band_gap_eV": 4.39, "gap_type": "direct", "valence_top_at": "zone-boundary point k = (0.5, 0, 0)", "conduction_bottom_at": "zone-boundary point k = (0.5, 0, 0)", "least_direct_gap_eV": 4.39, "sizes_of_the_largest_moments_within_atomic_spheres_μB": {"Cu": 0.79}}, "ground_state": {"method": "r²SCAN", "program": "dft", "energy_above_hull_meV_per_atom": 114, "band_gap_eV": 1.68, "magnetic_order": "antiferromagnetic"}, "notes_on_the_results": {"notes": ["The conduction bands are as low at the zone-boundary point k = (0.5, 0.5, 0), to within 0.01 eV."]}, "run_times": {"this_property": ["HSE06 single point with band energies (48 atoms, 24 k-points, bands at 5 k-points, spin-polarised): 93 s on 16 vCPUs (Intel Xeon)."]}}